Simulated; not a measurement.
{"formula": "MnF2", "space_group": "Pbcn", "property": "electronic permittivity and Born charges", "method": {"name": "HSE06 perturbation theory, with the ions held, on the structure from r²SCAN+U (U = 1.7 eV on Mn), in its magnetic order and averaged over that order's domains", "program": "dft", "known_error": "In our tests of HSE06 on 15 magnetic insulators, beside four in which it gave no value or didn't finish, the electronic permittivity was typically 6% from the measured one, and no crystal's mean error was much over 10%, except in two compounds of Eu, whose values were 20 and 51% too high."}, "notes": ["The indices and the reflectance, at normal incidence, hold well below the gap and above the vibrations, and the polarisability is by Clausius and Mossotti's relation. A single permittivity is a mean over directions, and the single index and the reflectance follow from the mean electronic permittivity. The principal indices are listed lowest first, and the birefringence is their spread.", "Tensors have x along a and y in the plane of a and b, and a Born tensor is that of the atom at its site's listed position, with a row for each direction of the field.", "The structure's stability wasn't tested in HSE06.", "The remaining notes are on the crystal's structure and ground state.", "In our tests on five chlorides and bromides, the gap in r²SCAN with a U was up to 1.5 eV too narrow. We have tested no fluoride, whose gap may be several eV too narrow.", "r²SCAN+U can choose the wrong magnetic order, or give one to a crystal that really has none."], "caution": "The crystal's structure or ground state is in some doubt; see the notes after the results.", "structure": {"cell": {"a": 4.956, "b": 5.817, "c": 5.365}, "sites": [["Mn", "4c", 0, 0.1708, 0.25], ["F", "8d", 0.2285, 0.1059, 0.5789]], "relaxed_in": "r²SCAN+U (U = 1.7 eV on Mn)", "starting_structure": "a calculated one from the Materials Project"}, "values": {"electronic_permittivity": 2.31, "refractive_index": 1.52, "principal_refractive_indices": [1.515, 1.515, 1.526], "birefringence": 0.012, "reflectance_below_the_gap": 0.042, "electronic_polarisability_Å3_per_formula_unit": 2.8, "electronic_permittivity_tensor": [[2.3, 0, 0], [0, 2.29, 0], [0, 0, 2.33]], "born_charges_e": [{"site": "Mn", "mean": 2.35, "tensor": [[2.32, 0, -0.09], [0, 2.32, 0], [-0.06, 0, 2.41]]}, {"site": "F", "mean": -1.17, "tensor": [[-1.16, -0.32, -0.25], [-0.34, -1.16, 0.02], [-0.24, 0.06, -1.21]]}]}, "measured": ["Measured on MnF2 (rutile, P42/mnm): electronic permittivity 2.25 (single crystal, along c, infrared reflectivity).", "Measured on MnF2 (P42/mnm): refractive index 1.4 (single crystal, at 6000 nm).", "Measured on MnF2 (rutile, P42/mnm): refractive index 1.476 (single crystal).", "Measured on MnF2 (P42/mnm): size of the birefringence 0.029 (at 632 nm)."], "ground_state": {"method": "r²SCAN+U", "program": "dft", "energy_above_hull_meV_per_atom": 0, "magnetic_order": "antiferromagnetic"}, "notes_on_the_results": {"notes": ["The remaining notes are on the crystal's structure and ground state.", "The crystal's relaxation began in space group P-42m with 12 atoms in the primitive cell, and didn't keep that symmetry.", "The pattern of the opposed spins is in doubt, since the order that was lowest in rougher runs seems to lack a change of structure by which the ground state gained. In rougher runs, whose k-points may differ, another magnetic order lies only 2.5 meV per Mn below the one that is given, and has a gap in r²SCAN+U that is about 0.4 eV wider.", "Against the structure on which the magnetic orders were first compared, the lowest one's relaxation strains the crystal by up to 4.2% and shifts atoms by up to 0.80 Å."]}, "run_times": {"this_property": ["HSE06 single point (12 atoms, 3×3×3 k-mesh, spin-polarised): 22 s on 16 vCPUs (AMD EPYC).", "HSE06 DFPT permittivity and Born charges with their ground state (12 atoms, 3×3×3 k-mesh, spin-polarised): 6.5 min on 16 vCPUs (AMD EPYC).", "Together these used 1.8 vCPU-hours."]}}